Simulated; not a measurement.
{"material": "amorphous Ta₃₉Al₃₇Zr₂₄ oxide", "nominal_atomic_percent": {"Al": 12.29, "O": 66.78, "Ta": 12.96, "Zr": 7.97}, "how_its_cells_were_made": "The learned potential PET-MAD-S 1.6 cooled 6 melts of about 101 atoms (starting temperature 3900 to 4400 K) at 87 to 98 K/ps, with its pressure corrected to DFT's, to 45% of their starting temperature, and then to 300 K in a few ps. VASP, in r²SCAN+rVV10 without spin, then relaxed each glass's atoms and volume at 0 K. Springs kept the hot anions from pairing. So fast a quench leaves more disorder than a real glass has, and the composition may really crystallise or unmix.", "cell": "Number 5 of 6. One cell's values scatter about the glass's.", "atoms_in_the_cell": {"Al": 12, "O": 69, "Ta": 14, "Zr": 8}, "structure": {"method": "A learned potential's quench, last relaxed in r²SCAN+rVV10 by our DFT code.", "cubic_cell_side_angstrom": 10.892, "positions_angstrom": {"Al": [[10.82, 4.95, 1.87], [9.74, 6.94, 4.04], [6.65, 6.77, 4.38], [6.39, 1.51, 2.68], [6.26, 5.69, 7.47], [2.77, 8.94, 0.58], [3.77, 10.75, 7.1], [9.62, 0.02, 8.94], [5.99, 4.09, 4.61], [4.82, 8.59, 8.54], [2.51, 5.79, 0.46], [6.76, 1.64, 10.72]], "O": [[5.5, 2.85, 5.7], [0.51, 1.72, 9.77], [9.04, 4.58, 0.47], [1.32, 8.46, 10.35], [10.38, 8.58, 4.23], [10.08, 5.64, 5.09], [6.85, 10.8, 0.22], [1.38, 1.24, 6.7], [10.69, 3.58, 6.63], [7.2, 4.11, 7.8], [5.54, 1.96, 1.16], [6.12, 7.27, 0.83], [1.96, 6.84, 3.94], [6.75, 3.14, 3.26], [10.45, 1.18, 1.09], [0.43, 3.45, 0.87], [6.4, 5.58, 5.63], [2.13, 3.65, 8.14], [0.8, 6.03, 0.66], [6.74, 9.25, 2.37], [8.44, 9.79, 8.0], [9.78, 1.18, 7.49], [0.23, 2.1, 4.52], [9.53, 9.72, 10.35], [4.34, 9.51, 1.65], [5.84, 2.63, 9.62], [8.12, 7.68, 4.33], [0.94, 4.51, 3.38], [8.92, 7.24, 10.69], [1.74, 6.75, 8.4], [3.44, 0.44, 5.48], [10.24, 7.83, 8.35], [5.21, 0.55, 3.48], [8.66, 1.27, 9.91], [3.05, 9.36, 7.98], [9.37, 9.29, 2.04], [1.02, 8.83, 6.32], [6.58, 9.63, 4.85], [8.02, 2.41, 0.96], [9.93, 3.5, 8.96], [3.47, 5.11, 10.03], [4.58, 4.9, 3.81], [10.06, 6.57, 2.36], [8.51, 3.25, 5.29], [0.27, 10.26, 8.29], [7.06, 5.66, 3.04], [6.03, 4.66, 0.94], [3.29, 9.21, 4.13], [5.25, 7.5, 3.65], [2.23, 1.46, 2.62], [4.23, 8.97, 10.22], [9.41, 4.03, 2.87], [3.33, 7.21, 1.09], [6.55, 8.68, 9.49], [4.85, 6.92, 7.91], [3.37, 4.72, 1.64], [8.9, 10.5, 5.32], [1.02, 10.6, 4.45], [2.88, 2.37, 10.81], [2.19, 10.66, 0.43], [2.67, 3.17, 4.85], [1.34, 8.79, 2.07], [7.61, 6.76, 7.95], [4.88, 4.44, 7.76], [7.1, 1.47, 7.32], [2.76, 5.49, 5.97], [7.94, 0.49, 2.89], [5.38, 9.87, 7.32], [4.18, 1.38, 7.87]], "Ta": [[5.49, 2.66, 7.56], [8.49, 7.96, 9.02], [1.57, 1.4, 0.82], [2.67, 4.98, 4.23], [1.47, 8.65, 3.92], [1.21, 8.53, 8.27], [7.71, 4.29, 1.88], [5.02, 9.6, 3.48], [10.23, 3.79, 4.67], [5.88, 9.04, 0.41], [2.11, 1.4, 4.53], [0.74, 2.52, 7.98], [9.81, 2.86, 10.76], [8.34, 9.57, 3.68]], "Zr": [[8.69, 2.99, 7.26], [3.15, 5.49, 7.97], [10.85, 10.6, 6.2], [7.19, 10.5, 6.64], [10.61, 7.88, 0.73], [4.45, 3.48, 0.14], [8.84, 0.05, 0.96], [4.93, 6.18, 2.01]]}}, "density": {"method": "The volume that VASP's r²SCAN+rVV10 gave after the learned potential's quench.", "known_error": "It was 4% from the measured density (root mean square) in 45 oxide glasses and dense films.", "g_per_cm3": 6.03}, "thermal_conductivity": {"method": "Calculated by the harmonic theory of Allen and Feldman, in r²SCAN+rVV10 without spin, by our plane-wave PAW DFT code. That relaxed the cell's atoms again at its volume, to 0.003 eV/Å, and found its force constants by perturbation theory, at 500 eV and Γ. They were interpolated to 4×4×4 wavevectors, with the long-ranged forces of the Born charges. A mode's diffusivity sums its couplings to the others by the heat flux, and we gave that sum's delta function a Gaussian's standard deviation of 1.2 meV, which is four spacings of the lower half of the modes. The modes have Bose–Einstein statistics, and the structure is frozen at every temperature. Anharmonicity, the long free paths of sound waves, any electrons' heat and a film's interfaces are left out.", "known_error": "It usually reads low, and it failed its check on films. For about 55 bulk oxide glasses at room temperature, it gave a median 0.8 of the measured value, and 0.65 to 1.1 for eight in ten. About a quarter of those were measured as diffusivities, which we multiplied by our own heat capacities. For 19 oxide and nitride films the median was 0.8 too, but that range was 0.5 to 1.6, and it predicted the changes between one laboratory's films no better than assuming none. In–Zn and In–Ga–Zn oxides read 0.45 to 0.75, and no oxide of Hf or Zr could be checked. Other temperatures are nearly unchecked, and the cold values can be much lower still, as Si₃N₄'s was at 100 K.", "cautions": ["Some of these results are doubtful; see the notes after them."], "at_300_k_w_per_m_k": 0.87, "along_x_y_and_z_at_300_k_w_per_m_k": [0.834, 0.883, 0.894], "by_temperature_w_per_m_k": {"100 K": 0.412, "150 K": 0.579, "200 K": 0.706, "250 K": 0.8, "300 K": 0.87, "400 K": 0.961, "500 K": 1.01, "600 K": 1.05}, "notes_on_the_results": {"cautions": ["In this cell, some interpolated modes away from Γ are imaginary, and are left out.", "In this cell, halving or doubling the Gaussian changes the value at 100 K by 10%."]}}, "dielectric_response": {"method": "Perturbation theory in r²SCAN+rVV10 by our DFT code, on a shifted 2×2×2 mesh, with the ions' part from the harmonic modes at Γ. One soft mode can dominate that part in a cell.", "known_error": "These weren't themselves checked against measurements. In 356 oxide cells both constants were a median 2% above those of a method in VASP, whose static constant erred by about 25% against measured oxides. That one was 1.6 to 1.8 times too high for five of nine films with much La or Zr, and only 0.4 to 0.6 of the four highest measured constants, those of Nb₂O₅, SrTa₂O₆, LaLuO₃ and a bismuth borate.", "electronic_dielectric_constant": 3.99, "static_dielectric_constant": 18.8, "mean_born_charges_e": {"Al": 3.12, "O": -2.35, "Ta": 5.99, "Zr": 5.13}}, "run_times": ["r²SCAN+rVV10 relaxation, perturbation theory with a field and Allen–Feldman sums in our DFT code (103 atoms): 547 s on 16 vCPUs (AMD EPYC)."]}